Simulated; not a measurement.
{"formula": "MgMn2Ga2", "space_group": "P4/mbm", "property": "Bader charges", "method": {"name": "r²SCAN, with Bader's analysis of the density", "program": "our DFT code", "known_error": "In our tests on over 100 crystals, our DFT code's and VASP's mean charges of an element differed by 0.01 e in the median, and by about 0.3 e at most, in perchlorates, where our DFT code's match a calculation with all the electrons."}, "notes": ["A Bader charge is not an oxidation state: in a salt it's usually smaller, and in an alloy it also counts how the atoms share the space.", "Our own script averages the atoms' charges, and gives any maximum of the density on a bond between two like atoms of a non-metal or metalloid to those atoms.", "Electrons between the atoms, as in an electride, count as an atom's unless the density has a maximum there.", "The remaining notes are on the crystal's structure and ground state.", "r²SCAN can give a metal moments that are too large, or that the real one lacks, and can choose the wrong order.", "r²SCAN's large moments on Mn made several metals' volumes over 5% too large in our tests."], "caution": "Some of these results are doubtful; see the notes after them.", "structure": {"cell": {"a": 7.249, "c": 2.998}, "sites": [["Mg", "2a", 0, 0, 0], ["Mn", "4h", 0.1769, 0.6769, 0.5], ["Ga", "4g", 0.3762, 0.8762, 0]], "relaxed_in": "r²SCAN", "starting_structure": "a calculated one from the Alexandria database"}, "values": {"mean_charges_e": {"Mg": null, "Mn": 0.11, "Ga": -0.8}, "mean_basin_volumes_Å3": {"Mg": 6.7, "Mn": 16.0, "Ga": 19.5}, "electrons_outside_the_atoms_per_formula_unit": null}, "ground_state": {"method": "r²SCAN", "program": "our DFT code", "energy_above_hull_meV_per_atom": 35, "magnetic_order": "ferromagnetic"}, "notes_on_the_results": {"notes": ["The density has maxima away from the nuclei, whose 0.12 electrons per formula unit belong to no atom.", "Some are so faint that a small change of the density could remove them. Mg has +1.51 e with them and about +1.39 without, so its charge is not settled."]}, "run_times": {"this_property": ["Our DFT code, r²SCAN single point with Bader charges (10 atoms, 576 k-points, spin-polarised): 24 s on 16 vCPUs (AMD EPYC)."]}}